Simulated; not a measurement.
{"formula": "CsCuScF6", "space_group": "Imma", "property": "refractive index and optical absorption", "method": {"name": "r²SCAN by independent particles, moved to HSE06's gap, without excitons, local fields, phonons or spin–orbit coupling", "program": "dft", "known_error": "We have no test on magnets, and in our tests on 54 other crystals with direct gaps over 1.2 eV, it missed the refractive index measured below the gap by 3% on average."}, "notes": ["The onsets share the error of HSE06's gap. In our tests on 44 magnetic insulators of 3d metals, HSE06 missed the measured gap, mostly an edge of absorption, by 0.7 eV on average, and was usually too wide.", "Coordinates of k are in the reciprocal axes of the conventional cell.", "The remaining notes are on the crystal's structure and ground state.", "r²SCAN can choose the wrong magnetic order, or give one to a crystal that really has none."], "caution": "Some of these results are doubtful; see the notes after them.", "values": {"refractive_index_at_long_wavelengths": 1.46, "electronic_permittivity": 2.13, "refractive_index_at_589_nm": 1.47, "refractive_index_at_589_nm_by_polarisation": {"along a": 1.5, "along b": 1.44, "along c": 1.46}, "birefringence_at_long_wavelengths": 0.057, "birefringence_at_589_nm": 0.061, "abbe_number": 78, "onset_of_direct_absorption_at_1_per_μm_eV": 4.68, "onset_above_band_gap_eV": 0.09, "onset_of_direct_absorption_at_10_per_μm_eV": 6.23, "direct_absorption_at_589_nm_per_μm": 0, "efficiency_of_an_ideal_solar_cell_0.5_μm_thick_by_direct_absorption_percent": 0.0}, "structure": {"cell": {"a": 7.154, "b": 7.696, "c": 10.831}, "sites": [["Cs", "4e", 0, 0.25, 0.5991], ["Cu", "4c", 0.25, 0.25, 0.25], ["Sc", "4a", 0, 0, 0], ["F", "4e", 0, 0.25, 0.3031], ["F", "4e", 0, 0.25, 0.9349], ["F", "16j", 0.2033, 0.056, 0.1199]], "relaxed_in": "r²SCAN", "starting_structure": "a calculated one from the Materials Project"}, "ground_state": {"method": "r²SCAN", "program": "dft", "energy_above_hull_meV_per_atom": 5, "magnetic_order": "antiferromagnetic"}, "notes_on_the_results": {"notes": ["Every transition is moved up by 3.43 eV, which makes the least direct gap 4.68 eV, as in HSE06. The band gap in HSE06 is 4.59 eV, and without phonons nothing is absorbed between the two.", "The transition across r²SCAN's least direct gap, at the zone-boundary point k = (0.5, 0, 0.5), is forbidden or nearly so: its Kane energy 2|p|²/m is under 0.01 eV. No transition at that point up to 3.0 eV higher has a mean Kane energy of 1 eV.", "The polarisations' onsets lie close together: their spread, from where one reaches 1 per μm to where all do, is 0.02 eV.", "Up to 12 eV, the mean ε₂, smoothed by 0.1 eV, has 5 peaks, of which the lowest in energy and the most prominent are 0.62 at 6.3 eV, 0.62 at 8.2 eV, 0.49 at 9.2 eV and 1.8 at 11.6 eV.", "The shift exceeds the gap that it corrects, so the strength of the absorption near the edge is uncertain. Where that absorption is strong, the index is uncertain too, even at long wavelengths. In a magnet one shift for all transitions is crude, and those within an ion's own shell, which colour many such crystals, are missing.", "The remaining notes are on the crystal's structure and ground state.", "Without a U, the gap in r²SCAN of a compound with moments on an open d shell can be several times too narrow."]}, "run_times": {"this_property": ["HSE06 single point with band energies (18 atoms, 3×3×3 k-mesh, bands at 5 k-points, spin-polarised): 30 s on 16 vCPUs (AMD EPYC).", "r²SCAN single point with independent-particle optics (18 atoms, 144 k-points, 72-point k-mesh for the optics, 152 bands, k·p interpolation between the k-points, spin-polarised): 93 s on 16 vCPUs (Intel Xeon).", "r²SCAN single point with independent-particle optics (18 atoms, 144 k-points, 1 k-point for the optics, 35 empty bands, spin-polarised): 26 s on 16 vCPUs (AMD EPYC).", "Together these used 40 vCPU-minutes."]}}